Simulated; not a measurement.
{"formula": "LaNiRuP2", "space_group": "I-4m2", "property": "plasma frequency and Fermi velocity", "method": {"name": "r²SCAN", "program": "The DFT code and BoltzTraP2 26.3.1", "known_error": "In our tests on 28 metals, its plasma frequencies missed the measured ones by 13% in the median and were mostly too high, most of all in the magnets Fe and FeSn, at 1.7 and 2.6 times the measured."}, "notes": ["BoltzTraP2 interpolated the bands from 525 irreducible k-points. The sums over the Fermi surface are at 300 K, without spin–orbit coupling. The plasma frequency is Drude's, unscreened. All electrons are taken to have one mean free path λ, which isn't calculated. Correlations that make electrons heavier are left out.", "These are the figures of the magnetic order that is given, and can change much with that order."], "caution": "The crystal's structure or ground state is in some doubt; see the notes after the results.", "structure": {"cell": {"a": 3.821, "c": 11.726}, "sites": [["La", "2a", 0, 0, 0], ["Ni", "2c", 0, 0.5, 0.25], ["Ru", "2d", 0, 0.5, 0.75], ["P", "4e", 0, 0, 0.3576]], "relaxed_in": "r²SCAN", "starting_structure": "a calculated one from the Alexandria database"}, "values": {"plasma_frequency_eV": 3.08, "rms_fermi_velocity_1e5_m_per_s": 2.94, "resistivity_times_mean_free_path_1e-16_ohm_m2": 18.1, "lowest_plasma_frequency_eV": 2.68, "highest_plasma_frequency_eV": 3.26, "resistivity_times_mean_free_path_along_best_axis_1e-16_ohm_m2": 17.2, "resistivity_times_mean_free_path_along_worst_axis_1e-16_ohm_m2": 20.1, "spin_polarisation_of_current_percent": -5}, "ground_state": {"method": "r²SCAN", "program": "dft", "energy_above_hull_meV_per_atom": 67, "magnetic_order": "ferromagnetic", "kind_of_order_is_decided_in_this_method": false}, "notes_on_the_results": {"notes": ["The plasma frequency is 3.26 eV in the ab plane and 2.68 along c, with a root mean square of 3.08.", "The resistivity times λ is 17.2 × 10⁻¹⁶ Ω m² in the ab plane and 20.1 along c, with a harmonic mean of 18.1.", "The mean plasma frequency is 2.12 eV for the majority spin and 2.23 eV for the minority spin, which add in squares. In these sums the two spins have 0.54 and 0.18 states per eV and atom, with root-mean-square velocities of 2.34 and 4.29 × 10⁵ m/s. With one relaxation time, the current's spin polarisation is 5%, in favour of the minority spin.", "The remaining notes are on the crystal's structure and ground state.", "The magnetic order is undecided, since the lowest states are too close to rank with confidence. DFT often gives a metal weak moments that the real one lacks, so this one's may not be real."]}, "run_times": {"this_property": ["r²SCAN single point with band energies (5 atoms, 972 k-points, bands at 89 k-points, spin-polarised): 33 s on 4 vCPUs (AMD EPYC).", "r²SCAN single point with band energies, 4 runs (5 atoms, 972 k-points, spin-polarised): from 13 s (bands at 210 k-points) to 20 s (bands at 320 k-points) on 16 vCPUs (AMD EPYC), summing to 66 s.", "BoltzTraP2, band interpolation and Boltzmann transport, 3 runs (5 atoms, 8 bands): from 7 s (89 irreducible k-points) to 9 s (525 irreducible k-points) on 4 vCPUs (AMD EPYC), summing to 23 s.", "Together these used 21 vCPU-minutes."]}}